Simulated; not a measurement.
{"material": "amorphous La₆₂Hf₃₈ oxynitride with 10% N", "nominal_atomic_percent": {"Hf": 14.56, "La": 23.76, "N": 6.17, "O": 55.51}, "how_its_cells_were_made": "The learned potential PET-MAD-S 1.6 cooled 6 melts of about 101 atoms (starting temperature 4200 to 4500 K) at 93 to 98 K/ps, with its pressure corrected to DFT's, to 45% of their starting temperature, and then to 300 K in a few ps. VASP, in r²SCAN+rVV10 without spin, then relaxed each glass's atoms and volume at 0 K. Springs kept the hot anions from pairing. So fast a quench leaves more disorder than a real glass has, and the composition may really crystallise or unmix.", "cell": "Number 1 of 6. One cell's values scatter about the glass's.", "atoms_in_the_cell": {"Hf": 15, "La": 24, "N": 6, "O": 57}, "structure": {"method": "A learned potential's quench, last relaxed in r²SCAN+rVV10 by our DFT code.", "cubic_cell_side_angstrom": 11.787, "positions_angstrom": {"Hf": [[5.07, 5.91, 1.72], [11.77, 4.39, 1.31], [6.11, 7.36, 7.64], [7.61, 10.25, 5.44], [10.78, 0.29, 4.6], [3.54, 9.45, 8.07], [7.46, 7.07, 4.72], [1.59, 9.5, 10.5], [0.08, 6.11, 10.33], [1.58, 10.16, 4.48], [9.72, 5.04, 8.03], [1.99, 5.24, 3.62], [9.45, 3.82, 4.6], [7.64, 9.95, 8.52], [10.21, 11.27, 9.96]], "La": [[9.51, 8.18, 11.14], [4.0, 7.79, 4.96], [1.4, 0.23, 7.92], [4.81, 0.25, 5.92], [8.04, 10.12, 2.12], [10.93, 7.51, 4.13], [11.75, 10.8, 1.35], [3.58, 5.99, 9.54], [9.35, 1.97, 1.72], [11.78, 2.58, 10.14], [5.65, 8.2, 11.02], [2.04, 1.8, 4.41], [4.06, 10.85, 2.07], [2.03, 7.78, 1.55], [4.13, 2.27, 8.76], [1.25, 5.05, 6.92], [6.42, 0.1, 11.14], [4.82, 4.01, 5.81], [3.11, 2.94, 0.34], [8.57, 5.69, 1.8], [7.91, 1.77, 7.9], [6.09, 2.19, 2.52], [6.75, 4.28, 10.66], [11.45, 8.32, 7.64]], "N": [[1.49, 9.71, 8.45], [3.57, 6.23, 3.11], [5.98, 6.32, 9.31], [9.0, 5.82, 4.26], [0.38, 8.0, 11.13], [6.95, 11.26, 7.1]], "O": [[3.86, 11.43, 8.26], [2.85, 1.65, 6.65], [4.07, 7.48, 7.39], [9.74, 10.66, 0.06], [4.53, 1.1, 0.87], [1.22, 4.69, 11.33], [2.45, 4.02, 5.12], [0.74, 11.74, 3.28], [10.84, 0.99, 8.77], [9.21, 3.67, 6.59], [11.44, 4.37, 8.72], [0.69, 11.77, 5.73], [1.68, 3.6, 2.32], [3.22, 11.62, 4.13], [10.82, 6.17, 6.63], [6.12, 8.65, 5.42], [3.01, 9.09, 3.32], [0.44, 9.09, 2.87], [4.93, 3.98, 1.53], [4.62, 2.24, 4.29], [7.48, 0.59, 1.24], [4.3, 3.96, 10.5], [5.86, 9.93, 0.98], [10.14, 6.66, 9.32], [7.57, 9.42, 10.55], [3.46, 4.44, 7.74], [5.8, 2.34, 6.97], [6.59, 11.17, 4.01], [1.43, 6.53, 5.07], [8.02, 2.8, 3.8], [6.3, 1.98, 9.79], [0.37, 11.19, 10.68], [11.37, 2.46, 0.59], [2.12, 1.94, 9.96], [2.29, 10.04, 0.63], [3.93, 6.81, 0.36], [9.88, 9.66, 8.94], [8.62, 8.75, 4.33], [10.28, 4.03, 2.6], [6.69, 6.3, 0.41], [9.16, 8.04, 1.57], [10.9, 2.25, 4.58], [9.88, 11.63, 2.81], [0.11, 9.13, 5.51], [5.72, 9.18, 8.65], [6.3, 6.01, 6.06], [8.29, 0.03, 9.55], [0.5, 6.07, 2.44], [1.3, 6.55, 8.74], [3.05, 9.74, 6.04], [3.43, 8.68, 10.04], [9.35, 11.31, 5.66], [7.81, 3.53, 0.93], [7.97, 8.37, 7.31], [6.45, 6.62, 3.1], [10.52, 5.54, 0.11], [8.56, 3.9, 9.2]]}}, "density": {"method": "The volume that VASP's r²SCAN+rVV10 gave after the learned potential's quench.", "known_error": "It was 4% from the measured density (root mean square) in 45 oxide glasses and dense films.", "g_per_cm3": 7.11}, "thermal_conductivity": {"method": "Calculated by the harmonic theory of Allen and Feldman, in r²SCAN+rVV10 without spin, by our plane-wave PAW DFT code. That relaxed the cell's atoms again at its volume, to 0.003 eV/Å, and found its force constants by perturbation theory, at 500 eV and Γ. They were interpolated to 4×4×4 wavevectors, with the long-ranged forces of the Born charges. A mode's diffusivity sums its couplings to the others by the heat flux, and we gave that sum's delta function a Gaussian's standard deviation of 0.86 meV, which is four spacings of the lower half of the modes. The modes have Bose–Einstein statistics, and the structure is frozen at every temperature. Anharmonicity, the long free paths of sound waves, any electrons' heat and a film's interfaces are left out.", "known_error": "It usually reads low, and it failed its check on films. For about 55 bulk oxide glasses at room temperature, it gave a median 0.8 of the measured value, and 0.65 to 1.1 for eight in ten. About a quarter of those were measured as diffusivities, which we multiplied by our own heat capacities. For 19 oxide and nitride films the median was 0.8 too, but that range was 0.5 to 1.6, and it predicted the changes between one laboratory's films no better than assuming none. In–Zn and In–Ga–Zn oxides read 0.45 to 0.75, and no oxide of Hf or Zr could be checked. Other temperatures are nearly unchecked, and the cold values can be much lower still, as Si₃N₄'s was at 100 K.", "cautions": ["Some of these results are doubtful; see the notes after them."], "at_300_k_w_per_m_k": 0.703, "along_x_y_and_z_at_300_k_w_per_m_k": [0.711, 0.63, 0.768], "by_temperature_w_per_m_k": {"100 K": 0.395, "150 K": 0.52, "200 K": 0.606, "250 K": 0.664, "300 K": 0.703, "400 K": 0.749, "500 K": 0.774, "600 K": 0.788}, "notes_on_the_results": {"cautions": ["In this cell, some interpolated modes away from Γ are imaginary, and are left out."]}}, "dielectric_response": {"method": "Perturbation theory in r²SCAN+rVV10 by our DFT code, on a shifted 2×2×2 mesh, with the ions' part from the harmonic modes at Γ. One soft mode can dominate that part in a cell.", "known_error": "These weren't themselves checked against measurements. In 356 oxide cells both constants were a median 2% above those of a method in VASP, whose static constant erred by about 25% against measured oxides. That one was 1.6 to 1.8 times too high for five of nine films with much La or Zr, and only 0.4 to 0.6 of the four highest measured constants, those of Nb₂O₅, SrTa₂O₆, LaLuO₃ and a bismuth borate.", "electronic_dielectric_constant": 4.35, "static_dielectric_constant": 20.1, "mean_born_charges_e": {"Hf": 4.45, "La": 4.1, "N": -3.09, "O": -2.57}}, "run_times": ["r²SCAN+rVV10 relaxation, perturbation theory with a field and Allen–Feldman sums in our DFT code (102 atoms): 981 s on 16 vCPUs (AMD EPYC)."]}